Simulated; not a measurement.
{"formula": "C14H14ClNO5", "space_group": "P2_1", "property": "orbital make-up of the electronic states", "method": {"name": "r²SCAN+rVV10, with Löwdin's projections of the states", "program": "our DFT code", "known_error": "In our tests on 61 crystals, our DFT code and VASP agreed within 0.05 eV on a centre and 1 point on a share nine times in ten, but another choice of orbitals often changes a share by 10 to 60% of itself, and typically moves a centre by 0.1 eV, or by 0.3 for an early metal's d and 0.7 for a metal's p."}, "notes": ["Our DFT code projects the states on free atoms' orbitals, made orthogonal by Löwdin's method, and our own script averages over energy, so counts and shares are approximate.", "A shell's centre is the mean energy of the middle 80% of its filled states, over all its element's atoms, and its marks are the means around their 10% and 90% points. Its count includes its share of the bonds, so a formally empty shell has one too.", "What a shell has below the lowest energy that is counted, as in the 2s bands of N, O and F, is left out, so its count can be short.", "Energies are from the valence-band top, and states are counted down to −12 eV. A shell may have gaps between its marks, so its centre is a mean and needn't be a level. Weight in a distant band can pull a mark far out, and the centre too.", "The shares of the highest filled and the lowest empty state are means over any states that are degenerate with them. Those within 0.3 eV can differ, since a flatter band nearby can outweigh that state.", "The rest of the states lies in shells that aren't named, such as most elements' outer s, or in no orbital, as between the atoms.", "The remaining notes are on the crystal's structure and ground state.", "In a crystal of molecules, the gap in r²SCAN+rVV10 was typically 35 to 45% narrower than by G₀W₀ in our tests."], "values": {"filled_shells": {"C 2p": {"electrons_per_atom": 2.7, "centre_eV": -5.22, "lower_mark_eV": -9.6, "upper_mark_eV": -1.7}, "H 1s": {"electrons_per_atom": 0.7, "centre_eV": -5.53, "lower_mark_eV": -10.0, "upper_mark_eV": -3.0}, "O 2p": {"electrons_per_atom": 4.4, "centre_eV": -4.43, "lower_mark_eV": -9.1, "upper_mark_eV": -1.6}, "N 2p": {"electrons_per_atom": 1.9, "centre_eV": -8.5, "lower_mark_eV": -9.5, "upper_mark_eV": -6.2}, "Cl 3p": {"electrons_per_atom": 5.1, "centre_eV": -3.18, "lower_mark_eV": -6.5, "upper_mark_eV": -1.5}}, "shares_within_0.3_eV_of_the_valence_band_top_percent": {"C 2p": 65, "Cl 3p": 25, "O 2p": 9, "the rest": 1}, "shares_within_0.3_eV_of_the_conduction_band_bottom_percent": {"O 2p": 52, "N 2p": 39, "C 2p": 4, "H 1s": 2, "the rest": 3}, "shares_of_the_highest_filled_state_percent": {"C 2p": 64, "Cl 3p": 27, "O 2p": 8, "the rest": 1}, "shares_of_the_lowest_empty_state_percent": {"O 2p": 51, "N 2p": 39, "C 2p": 4, "H 1s": 2, "the rest": 4}}, "structure": {"cell": {"a": 9.899, "b": 6.946, "c": 10.802, "beta": 115.74}, "sites": [["C", "2a", 0.0275, 0, 0.2162], ["C", "2a", 0.0204, 0.5779, 0.5908], ["C", "2a", 0.0456, 0.4901, 0.0588], ["C", "2a", 0.104, 0.976, 0.0353], ["C", "2a", 0.1231, 0.5067, 0.8769], ["C", "2a", 0.1407, 0.9827, 0.1745], ["C", "2a", 0.159, 0.5046, 0.0167], ["C", "2a", 0.1717, 0.6516, 0.6919], ["C", "2a", 0.2376, 0.5241, 0.821], ["C", "2a", 0.2797, 0.6731, 0.6266], ["C", "2a", 0.2785, 0.3286, 0.7799], ["C", "2a", 0.3262, 0.4782, 0.594], ["C", "2a", 0.3959, 0.3446, 0.7191], ["C", "2a", 0.4288, 0.1506, 0.6736], ["H", "2a", 0.1489, 0.7937, 0.7231], ["H", "2a", 0.1912, 0.9592, 0.0014], ["H", "2a", 0.1798, 0.2544, 0.7043], ["H", "2a", 0.2282, 0.76, 0.5336], ["H", "2a", 0.2569, 0.974, 0.2495], ["H", "2a", 0.229, 0.4052, 0.5152], ["H", "2a", 0.2748, 0.517, 0.0915], ["H", "2a", 0.3384, 0.5935, 0.8975], ["H", "2a", 0.3263, 0.0841, 0.5985], ["H", "2a", 0.3779, 0.752, 0.6989], ["H", "2a", 0.4088, 0.4951, 0.5527], ["H", "2a", 0.4819, 0.0532, 0.7606], ["H", "2a", 0.4744, 0.035, 0.1415], ["H", "2a", 0.5063, 0.1731, 0.6275], ["O", "2a", 0.0266, 0.081, 0.5327], ["O", "2a", 0.0719, 0.0064, 0.3569], ["O", "2a", 0.3156, 0.0218, 0.8743], ["O", "2a", 0.4144, 0.2591, 0.0144], ["O", "2a", 0.465, 0.9131, 0.1811], ["N", "2a", 0.3392, 0.1934, 0.8988], ["Cl", "2a", 0.0909, 0.495, 0.2335]], "relaxed_in": "r²SCAN+rVV10", "starting_structure": "a measured one from the Crystallography Open Database"}, "ground_state": {"method": "r²SCAN+rVV10", "program": "our DFT code", "energy_above_hull_meV_per_atom": 318, "magnetic_order": "none"}, "run_times": {"this_property": ["Our DFT code, r²SCAN+rVV10 single point with density of states (70 atoms, 36 k-points, 336-point k-mesh for the density of states): 3.4 min on 16 vCPUs (AMD EPYC)."]}}